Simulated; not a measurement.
{"formula": "C9H10N4O2S", "space_group": "P-1", "property": "orbital make-up of the electronic states", "method": {"name": "r²SCAN+rVV10, with Löwdin's projections of the states", "program": "our DFT code", "known_error": "In our tests on 61 crystals, our DFT code and VASP agreed within 0.05 eV on a centre and 1 point on a share nine times in ten, but another choice of orbitals often changes a share by 10 to 60% of itself, and typically moves a centre by 0.1 eV, or by 0.3 for an early metal's d and 0.7 for a metal's p."}, "notes": ["Our DFT code projects the states on free atoms' orbitals, made orthogonal by Löwdin's method, and our own script averages over energy, so counts and shares are approximate.", "A shell's centre is the mean energy of the middle 80% of its filled states, over all its element's atoms, and its marks are the means around their 10% and 90% points. Its count includes its share of the bonds, so a formally empty shell has one too.", "What a shell has below the lowest energy that is counted, as in the 2s bands of N, O and F, is left out, so its count can be short.", "Energies are from the valence-band top, and states are counted down to −12 eV. A shell may have gaps between its marks, so its centre is a mean and needn't be a level. Weight in a distant band can pull a mark far out, and the centre too.", "The shares of the highest filled and the lowest empty state are means over any states that are degenerate with them. Those within 0.3 eV can differ, since a flatter band nearby can outweigh that state.", "The rest of the states lies in shells that aren't named, such as most elements' outer s, or in no orbital, as between the atoms.", "The remaining notes are on the crystal's structure and ground state.", "In a crystal of molecules, the gap in r²SCAN+rVV10 was typically 35 to 45% narrower than by G₀W₀ in our tests."], "structure": {"cell": {"a": 6.394, "b": 8.754, "c": 9.392, "alpha": 72.75, "beta": 78.12, "gamma": 82.7}, "sites": [["C", "2i", 0.0658, 0.156, 0.1773], ["C", "2i", 0.0989, 0.9149, 0.8601], ["C", "2i", 0.1291, 0.8985, 0.3545], ["C", "2i", 0.1331, 0.0792, 0.785], ["C", "2i", 0.1454, 0.6054, 0.566], ["C", "2i", 0.1985, 0.6445, 0.0418], ["C", "2i", 0.2279, 0.8232, 0.9698], ["C", "2i", 0.3467, 0.1185, 0.3315], ["C", "2i", 0.3434, 0.5768, 0.148], ["H", "2i", -0.0269, 0.6262, 0.5973], ["H", "2i", 0.0333, 0.6242, 0.0987], ["H", "2i", 0.1862, 0.5399, 0.481], ["H", "2i", 0.2267, 0.5794, 0.9559], ["H", "2i", 0.2156, 0.5422, 0.6655], ["H", "2i", 0.3069, 0.2689, 0.749], ["H", "2i", 0.2887, 0.1393, 0.4425], ["H", "2i", 0.3728, 0.0987, 0.8916], ["H", "2i", 0.3833, 0.2319, 0.2481], ["H", "2i", 0.4897, 0.0365, 0.3356], ["O", "2i", 0.1123, 0.296, 0.1257], ["O", "2i", 0.3642, 0.8832, 0.0085], ["N", "2i", 0.0198, 0.1688, 0.6776], ["N", "2i", 0.1823, 0.0515, 0.2857], ["N", "2i", 0.2802, 0.1559, 0.813], ["N", "2i", 0.4598, 0.5235, 0.2321], ["S", "2i", 0.2706, 0.7918, 0.498]], "relaxed_in": "r²SCAN+rVV10", "starting_structure": "a measured one from the Crystallography Open Database"}, "values": {"filled_shells": {"C 2p": {"electrons_per_atom": 2.5, "centre_eV": -5.45, "lower_mark_eV": -9.0, "upper_mark_eV": -2.1}, "H 1s": {"electrons_per_atom": 0.6, "centre_eV": -5.67, "lower_mark_eV": -9.1, "upper_mark_eV": -2.8}, "O 2p": {"electrons_per_atom": 4.6, "centre_eV": -3.03, "lower_mark_eV": -6.6, "upper_mark_eV": -0.6}, "N 2p": {"electrons_per_atom": 3.6, "centre_eV": -4.32, "lower_mark_eV": -9.3, "upper_mark_eV": -0.9}, "S 3p": {"electrons_per_atom": 3.8, "centre_eV": -2.74, "lower_mark_eV": -6.2, "upper_mark_eV": -0.4}}, "shares_within_0.3_eV_of_the_valence_band_top_percent": {"C 2p": 40, "O 2p": 24, "S 3p": 18, "N 2p": 15, "H 1s": 2, "the rest": 1}, "shares_within_0.3_eV_of_the_conduction_band_bottom_percent": {"C 2p": 57, "O 2p": 16, "N 2p": 14, "S 3p": 6, "H 1s": 2, "the rest": 4}, "shares_of_the_highest_filled_state_percent": {"C 2p": 44, "O 2p": 24, "S 3p": 19, "N 2p": 11, "H 1s": 2, "the rest": 1}, "shares_of_the_lowest_empty_state_percent": {"C 2p": 57, "O 2p": 18, "N 2p": 13, "S 3p": 6, "H 1s": 2, "the rest": 4}}, "ground_state": {"method": "r²SCAN+rVV10", "program": "our DFT code", "energy_above_hull_meV_per_atom": 201, "magnetic_order": "none"}, "notes_on_the_results": {"notes": ["The remaining notes are on the crystal's structure and ground state.", "Its volume ends 6% smaller than in the measured structure from which it began. The calculation leaves out thermal and zero-point expansion."]}, "run_times": {"this_property": ["Our DFT code, r²SCAN+rVV10 single point with density of states (52 atoms, 36 k-points, 441-point k-mesh for the density of states): 1.8 min on 16 vCPUs (Intel Xeon)."]}}